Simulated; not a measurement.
{"material": "amorphous SiO₂/largely crystalline HfO₂ with an oxide layer of 75% Ge and 25% Nb", "family": "dipole layers between amorphous silica and largely crystalline hafnia", "design": {"dopant": "Nb", "codopant": "Ge", "share": 75}, "added_cations_1e14_per_cm2": {"Ge": 5.44, "Nb": 1.81}, "method": "Learned potentials made this structure. NEP89 quenched the two films, and PET-MAD relaxed them, and then, with every mass set to 25 u, melted the middle of the stack at 5000 K, held it at 3200 K for 4.5 ps, cooled it to 1400 K in 9 ps and then to 100 K, and relaxed it. r²SCAN at 500 eV (PAW, Γ point, dipole correction) then relaxed it for up to 12 steps, towards 0.12 eV/Å. Atoms tagged 0 stayed where the potentials put them, and those tagged 2 moved as one body. The undoped stacks' and crystalline oxides' values were calculated beforehand in the DFT code, with the same PAW files. A threshold shift is the vacuum step of a blank, which is the same stack with a layer of HfO₂, less this stack's.", "check_against_measurements": "This method missed its check: for six elements, differences between mean shifts were 0.32 V off, where 0.25 was allowed and predicting no change gives 0.44. That supports a large change's direction, and not its size. The other quantities are unchecked. No measured shift was compared for Ge. No measured shift was compared for Nb.", "limits": "There is no silicon channel, gate metal or fixed charge, and the layer was put at the interface by hand. The potentials have no explicit long-range electrostatics. PET-MAD's energies favour large dipoles more than r²SCAN's do, so it probably exaggerates differences between layers. The slab's free faces can set its gap. The melt's height is fixed by an assumed volume for each oxide, which the added thickness mostly repeats.", "note": "This is one small glass. Its step scatters from glass to glass by 0.6 to 1.2 V, depending on the layer, so only the mean of many is a prediction. A state's shares are as the DFT code divides it among the atoms, and another division would give other shares.", "zero_of_the_shifts": "The blank only adds HfO₂ to HfO₂, which should shift nothing, yet its vacuum step lies 0.26 ± 0.05 V from that of the stack with no layer, for an unknown cause. So the zero of these shifts is unsure by about that much, and those from the blank were mostly more negative than the measured ones. This layer's mean shift is negative from the blank and positive from the stack with no layer, so the calculation doesn't show which way it moves a threshold.", "threshold_shift_of_all_cells_V": {"mean": -0.084, "standard_error": 0.078, "cells": 128, "mean_from_the_stack_with_no_layer": 0.18}, "r2SCAN": {"vacuum_step_hafnia_less_silica_eV": -1.39, "slab_gap_eV": 3.498, "highest_filled_state_shares": {"O": 0.94, "Si": 0.0, "Hf": 0.03, "Ge": 0.02, "Nb": 0.0}, "lowest_empty_state_shares": {"O": 0.33, "Si": 0.0, "Hf": 0.09, "Ge": 0.01, "Nb": 0.57}, "threshold_shift_V": -0.44, "largest_force_left_eV_per_angstrom": 0.087, "dopants": {"Ge": {"effective_coordination_number": 4.05, "oxygen_bond_angstrom": 1.757, "share_of_its_oxygens_on_Si": 0.35, "share_of_its_oxygens_on_Hf": 0.61}, "Nb": {"effective_coordination_number": 5.34, "oxygen_bond_angstrom": 1.938, "share_of_its_oxygens_on_Si": 0.27, "share_of_its_oxygens_on_Hf": 0.73}}, "Si_O_Si_bridges": 42, "oxygens_on_one_Si": 12, "O_O_bonds": 0}, "structure_from_the_learned_potentials": {"cell_angstrom": [10.5, 10.5, 29.0], "elements": "O O Si O O Si O O O O Si Si O Si O O Si Si Si O Si O O O Si Si O O O O Si Si O O O O Si O O O O O Si O Si Si O Si O O O O Si O O O O O O O O Si O Si Si Si O O Si O O O O O Hf O O O O O O Hf Hf Hf Hf O Hf Hf O O O O O O O Hf O Hf O O O O O O Hf O Hf Hf O O Hf O Hf O O O O O Hf Hf Hf O O Hf O O O Hf O O O Hf Hf O O Hf O O O O Hf Hf O O O O O O O Ge O O Nb O O Nb O O Ge Ge Ge O O Ge O Ge O O O", "tags": "1001110011011110011100101001010001101000000101000011000101100111111101012112212121111221111122222121122112221122212211111111222211122122121122221111111111111111111111111", "positions_angstrom": [[8.191, 7.778, 11.73], [4.109, 6.675, 7.265], [1.584, 4.051, 7.788], [7.402, 10.332, 12.484], [3.811, 5.477, 10.217], [2.536, 4.579, 10.674], [2.352, 7.379, 5.512], [8.678, 5.124, 7.405], [3.964, 9.734, 13.786], [8.854, 3.472, 9.52], [1.629, 8.667, 6.232], [9.265, 6.661, 12.236], [2.869, 7.616, 12.768], [2.18, 8.823, 9.319], [8.682, 10.218, 14.868], [1.655, 8.47, 7.858], [7.398, 9.168, 8.321], [1.648, 7.092, 11.877], [8.811, 0.171, 13.319], [9.63, 1.589, 13.518], [3.836, 0.393, 6.09], [2.869, 3.189, 7.32], [4.908, 7.324, 14.439], [0.127, 3.354, 7.624], [4.455, 2.39, 10.949], [7.943, 5.652, 6.041], [7.91, 9.407, 5.221], [0.199, 7.372, 12.504], [6.96, 10.434, 7.401], [1.771, 5.479, 11.754], [5.672, 6.67, 7.685], [6.789, 10.482, 5.78], [5.194, 10.15, 5.54], [1.962, 10.468, 9.466], [3.821, 9.007, 9.302], [5.534, 3.272, 6.446], [8.233, 9.366, 11.403], [0.074, 8.82, 5.744], [6.182, 8.06, 8.38], [6.534, 6.389, 6.353], [7.602, 4.289, 5.169], [2.514, 9.981, 5.838], [3.943, 3.288, 6.09], [1.653, 7.8, 10.416], [9.007, 8.393, 5.947], [3.586, 8.173, 14.094], [3.984, 0.674, 7.695], [2.973, 6.073, 6.259], [8.116, 2.613, 7.072], [3.692, 1.853, 5.336], [0.139, 3.268, 11.584], [1.645, 4.287, 9.384], [9.042, 3.619, 7.919], [3.614, 4.779, 5.436], [7.008, 1.477, 5.136], [4.276, 0.909, 10.385], [8.846, 6.849, 5.394], [3.032, 3.154, 11.351], [9.345, 5.535, 11.065], [8.65, 8.45, 7.545], [5.913, 5.393, 8.653], [3.59, 0.132, 9.169], [8.116, 3.337, 12.055], [9.23, 3.92, 11.033], [3.154, 0.578, 14.077], [5.288, 4.853, 10.001], [6.152, 5.098, 11.34], [5.091, 3.262, 9.74], [7.038, 2.917, 5.906], [7.836, 9.6, 9.839], [1.665, 5.462, 7.01], [5.481, 2.401, 12.176], [0.287, 5.99, 23.858], [3.882, 1.916, 14.506], [2.499, 4.221, 19.747], [7.927, 7.731, 21.849], [5.206, 0.736, 22.044], [1.326, 2.578, 20.02], [7.971, 2.479, 23.804], [8.595, 0.221, 17.903], [0.281, 2.49, 23.863], [4.826, 9.664, 18.239], [2.51, 7.834, 19.671], [10.204, 6.199, 18.261], [7.672, 7.71, 19.827], [0.28, 9.493, 23.864], [6.679, 4.23, 23.431], [10.291, 9.425, 18.564], [3.803, 9.612, 20.155], [1.773, 3.472, 17.628], [2.52, 8.11, 15.327], [3.773, 6.064, 20.265], [7.927, 4.228, 21.846], [7.971, 9.476, 23.81], [5.206, 4.236, 22.041], [1.429, 7.741, 23.435], [10.456, 0.738, 22.047], [7.864, 4.139, 19.681], [2.677, 7.747, 21.848], [3.879, 2.436, 20.203], [8.943, 9.54, 20.216], [7.927, 0.728, 21.851], [5.206, 7.739, 22.043], [6.499, 2.474, 20.146], [2.883, 2.339, 16.281], [10.454, 7.74, 22.048], [4.091, 2.486, 22.33], [6.677, 7.731, 23.434], [8.886, 7.77, 18.276], [7.261, 1.81, 15.814], [1.427, 0.74, 23.438], [7.976, 5.975, 23.804], [9.342, 2.485, 22.332], [4.693, 2.996, 16.681], [5.53, 2.484, 23.858], [2.722, 9.492, 23.808], [10.233, 6.295, 16.269], [9.018, 2.318, 19.955], [7.582, 0.665, 19.688], [0.034, 2.6, 18.3], [2.307, 0.694, 19.75], [6.148, 4.273, 14.091], [9.99, 2.006, 16.466], [6.541, 3.613, 15.921], [2.678, 4.239, 21.845], [2.728, 5.991, 23.799], [2.725, 2.494, 23.807], [9.344, 5.985, 22.332], [2.766, 9.435, 17.857], [8.988, 5.992, 20.2], [0.992, 7.764, 18.307], [9.34, 9.488, 22.336], [6.676, 0.731, 23.436], [5.606, 5.956, 16.866], [5.534, 5.984, 23.855], [4.094, 5.987, 22.326], [1.294, 5.744, 19.542], [10.456, 4.235, 22.047], [4.227, 7.591, 18.45], [6.44, 9.268, 19.557], [1.432, 4.238, 23.433], [4.09, 9.488, 22.334], [5.529, 9.484, 23.862], [2.677, 0.745, 21.852], [1.229, 9.45, 20.138], [6.517, 6.006, 19.515], [8.188, 4.622, 15.96], [4.214, 4.406, 18.614], [0.148, 9.455, 16.531], [1.836, 9.323, 16.366], [2.014, 0.85, 12.916], [9.658, 9.928, 12.076], [5.143, 2.552, 18.687], [6.695, 3.676, 18.065], [0.749, 0.718, 18.451], [0.801, 2.299, 13.096], [9.412, 4.299, 18.37], [2.311, 0.38, 15.54], [8.794, 6.089, 15.322], [8.685, 0.888, 16.212], [6.497, 3.806, 12.497], [7.622, 7.397, 15.441], [6.028, 0.869, 18.3], [5.942, 7.397, 15.864], [1.453, 3.079, 14.568], [4.977, 6.008, 18.618], [8.898, 5.875, 13.585], [3.56, 1.253, 18.039], [5.633, 8.941, 16.611]]}, "structure_after_r2SCAN": {"cell_angstrom": [10.5, 10.5, 29.0], "elements": "O O Si O O Si O O O O Si Si O Si O O Si Si Si O Si O O O Si Si O O O O Si Si O O O O Si O O O O O Si O Si Si O Si O O O O Si O O O O O O O O Si O Si Si Si O O Si O O O O O Hf O O O O O O Hf Hf Hf Hf O Hf Hf O O O O O O O Hf O Hf O O O O O O Hf O Hf Hf O O Hf O Hf O O O O O Hf Hf Hf O O Hf O O O Hf O O O Hf Hf O O Hf O O O O Hf Hf O O O O O O O Ge O O Nb O O Nb O O Ge Ge Ge O O Ge O Ge O O O", "tags": "1001110011011110011100101001010001101000000101000011000101100111111101012112212121111221111122222121122112221122212211111111222211122122121122221111111111111111111111111", "positions_angstrom": [[8.004, 7.781, 11.713], [4.109, 6.675, 7.265], [1.584, 4.051, 7.788], [7.264, 10.386, 12.4], [3.777, 5.532, 10.217], [2.499, 4.637, 10.67], [2.352, 7.379, 5.512], [8.678, 5.124, 7.405], [3.773, 9.732, 13.809], [8.806, 3.46, 9.512], [1.629, 8.667, 6.232], [9.059, 6.655, 12.23], [2.657, 7.688, 12.715], [2.095, 8.874, 9.328], [8.396, 10.259, 14.837], [1.655, 8.47, 7.858], [7.398, 9.168, 8.321], [1.45, 7.134, 11.836], [8.636, 0.181, 13.299], [9.488, 1.574, 13.482], [3.836, 0.393, 6.09], [2.869, 3.189, 7.32], [4.627, 7.278, 14.414], [0.127, 3.354, 7.624], [4.377, 2.432, 10.957], [7.943, 5.652, 6.041], [7.91, 9.407, 5.221], [0.005, 7.334, 12.499], [6.96, 10.434, 7.401], [1.658, 5.536, 11.689], [5.672, 6.67, 7.685], [6.789, 10.482, 5.78], [5.194, 10.15, 5.54], [1.883, 10.522, 9.398], [3.738, 9.04, 9.374], [5.534, 3.272, 6.446], [8.115, 9.366, 11.4], [0.074, 8.82, 5.744], [6.182, 8.06, 8.38], [6.534, 6.389, 6.353], [7.602, 4.289, 5.169], [2.514, 9.981, 5.838], [3.943, 3.288, 6.09], [1.448, 7.892, 10.401], [9.007, 8.393, 5.947], [3.344, 8.18, 14.072], [3.984, 0.674, 7.695], [2.973, 6.073, 6.259], [8.116, 2.613, 7.072], [3.692, 1.853, 5.336], [0.041, 3.3, 11.578], [1.639, 4.288, 9.377], [9.042, 3.619, 7.919], [3.614, 4.779, 5.436], [7.008, 1.477, 5.136], [4.158, 0.96, 10.393], [8.846, 6.849, 5.394], [2.986, 3.232, 11.383], [9.187, 5.537, 11.061], [8.65, 8.45, 7.545], [5.913, 5.393, 8.653], [3.523, 0.164, 9.165], [8.018, 3.336, 12.064], [9.119, 3.923, 11.03], [2.964, 0.579, 14.065], [5.244, 4.881, 9.994], [6.112, 5.116, 11.329], [5.017, 3.294, 9.744], [7.038, 2.917, 5.906], [7.835, 9.618, 9.822], [1.665, 5.462, 7.01], [5.411, 2.413, 12.174], [-0.093, 5.993, 23.816], [3.705, 1.892, 14.526], [2.154, 4.222, 19.701], [7.547, 7.734, 21.807], [4.826, 0.739, 22.002], [0.971, 2.583, 19.991], [7.591, 2.482, 23.762], [8.27, 0.251, 17.852], [-0.099, 2.493, 23.821], [4.489, 9.672, 18.196], [2.163, 7.834, 19.631], [9.867, 6.201, 18.224], [7.337, 7.724, 19.782], [-0.1, 9.496, 23.822], [6.299, 4.234, 23.389], [9.961, 9.426, 18.509], [3.453, 9.622, 20.104], [1.468, 3.466, 17.616], [2.238, 8.12, 15.269], [3.415, 6.07, 20.224], [7.547, 4.232, 21.804], [7.591, 9.479, 23.768], [4.826, 4.239, 21.999], [1.049, 7.744, 23.393], [10.076, 0.741, 22.005], [7.532, 4.143, 19.641], [2.297, 7.75, 21.806], [3.522, 2.43, 20.159], [8.595, 9.543, 20.167], [7.547, 0.731, 21.809], [4.826, 7.742, 22.001], [6.144, 2.473, 20.117], [2.592, 2.362, 16.24], [10.074, 7.744, 22.006], [3.711, 2.49, 22.288], [6.297, 7.734, 23.392], [8.549, 7.773, 18.23], [6.977, 1.871, 15.768], [1.047, 0.744, 23.396], [7.596, 5.978, 23.762], [8.962, 2.488, 22.291], [4.378, 3.044, 16.664], [5.15, 2.487, 23.816], [2.342, 9.495, 23.767], [9.945, 6.313, 16.235], [8.664, 2.314, 19.911], [7.24, 0.664, 19.641], [-0.293, 2.606, 18.266], [1.956, 0.702, 19.71], [5.955, 4.327, 14.054], [9.699, 2.032, 16.415], [6.227, 3.659, 15.905], [2.298, 4.242, 21.803], [2.348, 5.994, 23.757], [2.345, 2.497, 23.765], [8.964, 5.988, 22.29], [2.432, 9.439, 17.804], [8.638, 6.006, 20.157], [0.654, 7.765, 18.276], [8.96, 9.491, 22.294], [6.296, 0.734, 23.394], [5.283, 5.954, 16.845], [5.154, 5.988, 23.813], [3.714, 5.991, 22.285], [0.949, 5.741, 19.501], [10.076, 4.239, 22.005], [3.889, 7.594, 18.421], [6.095, 9.266, 19.504], [1.052, 4.241, 23.391], [3.71, 9.491, 22.292], [5.149, 9.487, 23.82], [2.297, 0.748, 21.81], [0.884, 9.454, 20.088], [6.176, 6.017, 19.485], [7.861, 4.689, 15.997], [3.896, 4.406, 18.61], [-0.152, 9.46, 16.479], [1.532, 9.331, 16.296], [1.865, 0.875, 12.866], [9.526, 9.868, 12.14], [4.807, 2.546, 18.658], [6.376, 3.677, 18.044], [0.414, 0.723, 18.411], [0.649, 2.308, 13.082], [9.092, 4.3, 18.357], [2.029, 0.386, 15.475], [8.497, 6.118, 15.305], [8.383, 0.927, 16.169], [6.403, 3.83, 12.498], [7.323, 7.424, 15.418], [5.702, 0.87, 18.248], [5.644, 7.388, 15.841], [1.27, 3.094, 14.566], [4.64, 6.014, 18.594], [8.638, 5.885, 13.573], [3.24, 1.26, 17.992], [5.296, 8.927, 16.578]]}, "run_times": ["melt and quench of 2 cells with the learned potential PET-MAD, 64 runs (169 atoms): 3,325 to 6,371 s each on 4 vCPUs (AMD EPYC, Intel Xeon).", "r²SCAN relaxation, 128 runs (169 atoms): 109 to 1,990 s each on 16 vCPUs (AMD EPYC, Intel Xeon).", "HSE06 single point, 4 runs (169 atoms): 419 to 728 s each on 16 vCPUs (AMD EPYC, Intel Xeon)."]}